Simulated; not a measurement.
{"formula": "WCo7", "space_group": "P-6m2", "property": "dilute substitutional solute", "of": {"solute": "Cu"}, "method": {"name": "r²SCAN supercell, relaxed in a fixed cell and corrected for its strain", "program": "dft", "known_error": "In pure non-magnetic metals, plain r²SCAN missed 22 measured heats of solution by 0.13 eV on average and up to 0.5, 32 changes of volume by 0.6 Å³ and up to 3.8, with transition metals' the worst, and 18 bindings with a vacancy by 0.07 eV and up to 0.2, and all three heats at saturation were 0.3 to 0.7 eV too high; no compound was checked; no magnet was checked in this functional."}, "notes": ["One atom of Cu took the place of one of W or Co in a ferromagnetic supercell of 64 atoms that repeats every 9.5 Å, and the atoms were relaxed in the fixed cell. Each of four unlike sites was calculated.", "No site between the atoms was calculated. Each relaxation kept its starting symmetry, so a lower form with less would have been missed. Zero-point motion and the entropy of vibrations are left out.", "An element's sites are numbered in the order in which the structure lists them.", "The values leave out spin–orbit coupling.", "The remaining notes are on the crystal's structure and ground state.", "r²SCAN puts the magnetic metals Cr, Fe and Co too low in energy beside many of their compounds, so one that has been made can seem unstable, most of all where that element is among its competing phases.", "r²SCAN can give a metal moments that are too large, or that the real one lacks, and can choose the wrong order."], "values": {"replaces": "W", "heat_of_solution_from_its_element_eV": -0.63, "chemical_potential_of_the_replaced_atom_for_that_heat_from_its_element_eV": 0.0, "heat_of_solution_at_saturation_eV": -0.63, "change_of_volume_Å3_per_solute_atom": -0.7, "solute_moment_μB": 0.1}, "structure": {"cell": {"a": 5.03, "c": 4.048}, "sites": [["W", "1a", 0, 0, 0], ["Co", "1d", "1/3", "2/3", 0.5], ["Co", "3j", 0.4991, 0.5009, 0], ["Co", "3k", 0.8277, 0.1723, 0.5]], "relaxed_in": "r²SCAN", "starting_structure": "an ordered model of a disordered alloy, made by putting other elements into a structure from the Materials Project or the Crystallography Open Database and relaxing it with the learned potential PET-OMat"}, "ground_state": {"method": "r²SCAN", "program": "dft", "energy_above_hull_meV_per_atom": 161, "magnetic_order": "ferromagnetic"}, "notes_on_the_results": {"notes": ["Its heat of solution on W is −0.63 eV, counted from fcc Cu (space group Fm-3m), so dissolving it gives off heat. That is for the growth of the host that favours the solute most, with a chemical potential, counted from the element at 0 K, of 0.00 eV for W, in equilibrium with elemental Co. It would be 0.33 eV on Co2, 0.34 eV on Co3 and 0.41 eV on Co1, in the growth that favours each. None of the compounds of Cu that were calculated would form first in that growth, so the heat at saturation is the same. With little or no cost even then, it may dissolve far beyond the dilute limit, or form a compound that isn't listed. The host lies 161 meV per atom above its competing phases, which set the chemical potentials. Its own atoms' are on average that much higher, and one element's may be several times that, which would shift the heats.", "Relaxing moves the nearest atoms: 12 Co by 0.05 Å inwards on average. By the cell's stress and the host's bulk modulus, each atom of Cu would shrink the crystal by 0.7 Å³, or 7% of a mean atom's volume. The Cu has a moment of 0.15 μB, along the host's. It changes the crystal's net moment by +6.04 μB."]}, "run_times": {"this_property": ["Choice of a supercell: 2 s on 16 vCPUs (AMD EPYC).", "r²SCAN single point, 3 runs (8 atoms, 1,728 k-points, spin-polarised): 71 s to 2.0 min each on 4 vCPUs (AMD EPYC), summing to 5.0 min.", "r²SCAN single point, 8 runs (64 atoms, 3×3×3 k-mesh, spin-polarised): 2.2 to 5.1 min each on 16 vCPUs (AMD EPYC), summing to 24 min.", "r²SCAN single point, 4 runs (64 atoms, 6×6×6 k-mesh, spin-polarised): 7.0 to 9.6 min each on 32 vCPUs (AMD EPYC), summing to 33 min.", "r²SCAN relaxation in a fixed cell, 8 runs (64 atoms, 3×3×3 k-mesh, spin-polarised): from 2.7 min (6 steps) to 4.5 min (4 steps) on 16 vCPUs (AMD EPYC), summing to 28 min.", "Together these used 32 vCPU-hours.", "Its runs, timed or not, include those on the perfect crystal, but not any shared ones behind its elements' energies and its competing phases."]}}